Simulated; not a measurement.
{"formula": "Ga2Al2GeO8", "space_group": "C2/m", "property": "refractive index and optical absorption", "method": {"name": "r²SCAN by independent particles, moved to HSE06's gap, without excitons, local fields, phonons or spin–orbit coupling", "program": "dft", "known_error": "In our tests on 54 crystals with direct gaps over 1.2 eV, it missed the refractive index measured below the gap by 3% on average, while Abbe numbers were about a quarter too high, and absorption near the edge was often only half the measured."}, "notes": ["The remaining notes are on the crystal's structure and ground state.", "The gap in r²SCAN is typically 20 to 30% too narrow, by our tests."], "caution": "The crystal's structure or ground state is in some doubt; see the notes after the results.", "structure": {"cell": {"a": 12.064, "b": 2.965, "c": 9.266, "beta": 124.79}, "sites": [["Ga", "4i", 0.237, 0, 0.6386], ["Al", "4i", 0.4648, 0, 0.285], ["Ge", "2a", 0, 0, 0], ["O", "4i", 0.1021, 0, 0.6945], ["O", "4i", 0.1658, 0, 0.2123], ["O", "4i", 0.3583, 0, 0.5413], ["O", "4i", 0.4462, 0, 0.0819]], "relaxed_in": "r²SCAN", "starting_structure": "a calculated one from the Open Quantum Materials Database"}, "values": {"refractive_index_at_long_wavelengths": 1.76, "electronic_permittivity": 3.09, "refractive_index_at_589_nm": 1.78, "refractive_index_at_589_nm_by_polarisation": {"nearly perpendicular to the bc plane": 1.76, "at 7° from c": 1.77, "along b": 1.81}, "birefringence_at_long_wavelengths": 0.05, "birefringence_at_589_nm": 0.051, "abbe_number": 60, "onset_of_direct_absorption_at_1_per_μm_eV": 5.77, "onset_above_band_gap_eV": 0.66, "onset_of_direct_absorption_at_10_per_μm_eV": 6.55, "direct_absorption_at_589_nm_per_μm": 0, "efficiency_of_an_ideal_solar_cell_0.5_μm_thick_by_direct_absorption_percent": 0.0}, "ground_state": {"method": "r²SCAN", "program": "dft", "energy_above_hull_meV_per_atom": 23, "magnetic_order": "none"}, "notes_on_the_results": {"notes": ["Every transition is moved up by 1.17 eV, which makes the least direct gap 5.14 eV, as in HSE06. The band gap in HSE06 is 5.12 eV, and without phonons nothing is absorbed between the two.", "The transition across r²SCAN's least direct gap, at Γ, is forbidden or nearly so: its Kane energy 2|p|²/m is under 0.01 eV. The first transition at that point whose mean Kane energy is 1 eV or more lies 0.61 eV higher.", "Direct absorption that is under 1 per μm, but can still matter in a thick piece, begins at the least direct gap of 5.14 eV.", "Some polarisation reaches 1 per μm at 5.74 eV, and at 6.12 eV all of them do, a spread of 0.37 eV. The first polarisation lies at 26° from a and the last along b, 90° apart.", "Up to 12 eV, the mean ε₂, smoothed by 0.1 eV, has a peak of 4.2 at 10.9 eV.", "The onsets share the error of HSE06's gap. In our tests on crystals other than halides to which it gave 4 to 6 eV, HSE06 missed 14 measured band gaps by 0.4 eV on average, nearly always too narrow, and 28 edges of absorption by as much, either way.", "The remaining notes are on the crystal's structure and ground state.", "Another structure of this formula, one from OQMD in space group C2/m too but with its atoms arranged differently, lies 18 meV per atom below the crystal."]}, "run_times": {"this_property": ["HSE06 single point with band energies (13 atoms, 48 k-points, bands at 3 k-points): 13 s on 16 vCPUs (AMD EPYC).", "r²SCAN single point with independent-particle optics (13 atoms, 120 k-points, 60-point k-mesh for the optics, 81 bands, k·p interpolation between the k-points): 43 s on 4 vCPUs (AMD EPYC).", "r²SCAN single point with independent-particle optics (13 atoms, 120 k-points, 1 k-point for the optics, 21 empty bands): 14 s on 4 vCPUs (AMD EPYC).", "Together these used 7.3 vCPU-minutes."]}}